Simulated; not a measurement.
{"case": "Ir in place of Ni at the interface of NiSi(010) on Si(001)", "method": "The results below are calculated by density functional theory, and not measured. Each follows the name of its functional. The learned potential PET-MAD relaxed 174 starting structures. From its lowest, r²SCAN in our DFT code (PAW, 500 eV, Gaussian smearing of 0.1 eV) relaxed 10 to 0.02 eV/Å on a shifted 3×3 k-mesh, and gave the listed sites' values on 6×6. The slab has a dipole correction. Its two ends are held, at the distance that PET-MAD's relaxation or else the clean cell gave, unless r²SCAN's stress across it was over 0.3 GPa and so reset that. HSE06, also in our DFT code, ran on the whole cell at r²SCAN's structures. Its value is its difference from r²SCAN on 4×4, added to r²SCAN's. Taking that on 3×3 instead moves the energies and shifts that are given by up to 0.02 eV. For 2 of HSE06's sites our DFT code warned that a state with a gap or unpaired electrons might lie lower, which wasn't pursued. Band edges are the bulk crystal's in the same functional, placed in the cell by the potential at its atoms. For the lower density, only each region's lowest site, and any undistorted rival of a distorted one, were relaxed again by r²SCAN in a wider cell, with spin where they had it and values on 3×3. The meshes leave a change of under about 0.03 eV between the densities unresolved. A site has spin only where a moment is given. Nothing has spin–orbit coupling.", "check_against_measurements": "This method failed its check against measurements: r²SCAN missed 14 segregation and partition energies at silicides and germanides by 0.46 eV (root mean square), against 0.28 eV for guessing zero, though nearly all of those rest on one study each and about half weren't at equilibrium. Its shifts at the lowest site missed 22 measured changes in the effective barrier, mostly at unknown densities of dopant, by 0.26 eV, against 0.29 eV for guessing no change, and had the right sign for only 11 of the 15 that were 0.1 eV or more. No measurement tested the segregation energy from the semiconductor's interior, which site is lowest, the barriers themselves, or any value in HSE06 or at the lower density.", "numerical_checks": "In 24 cases at contacts, r²SCAN single points in VASP came within 0.08 eV of our DFT code's for one segregation energy each and any shift, and a finer k-mesh moved those by up to 0.04 eV. A longer search found no lower site for that energy but for a form of Se in Si that only a dense sheet can take. A slab thinner by a fifth moved four dopants' energies at one contact by up to 0.07 eV from the semiconductor's interior and 0.13 eV from the metal's.", "limits": "This is one ordered interface at 0 K, with one dopant atom in each cell. It has no steps, dislocations, vacancies, clusters or second phases, which can dominate a real sample, and nothing tests whether so much of the dopant would dissolve.", "interface": "Calculated figures here are r²SCAN's, unless another method is named. NiSi (MnP type, space group Pnma, with a = 5.11, b = 3.35 and c = 5.57 Å before straining) is laid with its (010) face on Si(001), and its [0 0 1] direction along the semiconductor's [1 0 0]. The semiconductor has r²SCAN's own lattice, and the contact is strained to fit it, by −2.2% along that direction and +6.6% across it. This orientation was picked because it fits a small cell, and needn't be the one in which a real film grows. The Si ends in a plane of 4 Si. The next plane has 2 Si, and the one over it 4 Ni and 4 Si. At the interface, 2 Si lie off the contact's own sites, and are counted with it. The bonds from the semiconductor to the contact, up to 1.2 times the sum of the covalent radii, are 6 Si–Ni of 2.38 to 2.42 Å and 4 Si–Si of 2.37 to 2.39 Å. The slab has 29 Å of the semiconductor under 16 Å of the contact. The contact's far face is held on the strained crystal's sites, and is bare. Hydrogen closes every bond of the semiconductor's far face. The learned potential PET-MAD searched over where each crystal ends and how the two lie, with single atoms of Ni and Si added or removed, and r²SCAN relaxed 10 of its lowest structures. The lowest of those was taken. Short anneals with that potential then found no lower arrangement of the same atoms. The search may have missed a lower structure, and kept only abrupt ones, so any mixing or further reaction of the two crystals is left out. The structure wasn't compared with a measured one.", "definitions": "The segregation energy is that of the cell with Ir on the lowest site found at the interface, less that with it on the lowest found in one side's interior, both in place of Ni. It is negative where the dopant prefers the interface, which reaches from about 3.8 Å under the boundary to 4.1 Å over it. The boundary is the height at which Si, below, meets NiSi. The energies in sites count from that lowest site at the interface. Every cell is neutral and has one dopant, so in an interior too the dopants form a sheet. Its carriers can pass to the other side, 1 to 2 nm away, so that reference isn't a bulk crystal's at a set Fermi level. The shift is the doped cell's barrier for electrons less the clean cell's, from the electrostatic potential at the deep atoms of each side, so that it includes any band bending in the first 1 to 2 nm. The barrier for holes changes by as much the other way. A barrier lies between the Fermi level and a band edge of bulk Si, and is negative where the Fermi level is in that band. Ir was also tried in place of Si or as an interstitial, with DFT only where the potential put that near the lowest. Sites that replace different atoms are compared at the chemical potentials that the crystals Si and NiSi set.", "dopant_density_in_1e14_per_cm2": 1.69, "segregation_energy_eV": {"from the interior of NiSi": {"r2SCAN": -0.45, "HSE06": -0.45}}, "electron_barrier_shift_eV": {"r2SCAN": 0.05, "HSE06": 0.07}, "lowest_site_at_the_interface": {"relaxed_in": "r2SCAN", "place": "the second atomic layer of NiSi", "sort": "in place of Ni", "height_over_the_boundary_A": 1.3, "neighbours": "6 Si at 2.32 to 2.55 Å and 3 Ni at 2.80 to 2.88 Å", "replaces_atom": 87}, "barriers_eV": {"r2SCAN": {"clean": {"for electrons": 0.51, "for holes": 0.27}, "doped": {"for electrons": 0.56, "for holes": 0.22}}, "HSE06": {"clean": {"for electrons": 0.69, "for holes": 0.46}, "doped": {"for electrons": 0.76, "for holes": 0.39}}}, "at_a_lower_density_in_r2SCAN": {"dopant_density_in_1e14_per_cm2": 0.84, "segregation_energy_eV": {"from the interior of NiSi": -0.44}, "electron_barrier_shift_eV": 0.03, "neighbours_at_the_interface": "6 Si at 2.32 to 2.55 Å and 3 Ni at 2.80 to 2.89 Å"}, "over_all_sorts_of_site_in_r2SCAN": {"lowest_sort": {"at the interface": "in place of Ni", "inside Si": "in place of Si", "inside NiSi": "in place of Ni"}, "segregation_energy_eV": {"from the interior of Si": -2.3, "from the interior of NiSi": -0.45}, "electron_barrier_shift_eV": 0.05}, "sites": [{"relaxed_in": "r2SCAN", "place": "the interior of Si", "sort": "in place of Si", "height_over_the_boundary_A": -15.3, "neighbours": "4 Si at 2.31 Å", "replaces_atom": 43, "counts_as_the_interface": false, "energy_eV": {"r2SCAN": 2.3}, "raises_the_upper_ends_levels_against_the_lowers_by_eV": {"r2SCAN": 0.12}}, {"relaxed_in": "r2SCAN", "place": "the second atomic layer of NiSi", "sort": "in place of Ni", "height_over_the_boundary_A": 1.3, "neighbours": "6 Si at 2.32 to 2.55 Å and 3 Ni at 2.80 to 2.88 Å", "replaces_atom": 87, "counts_as_the_interface": true, "energy_eV": {"r2SCAN": 0.0, "HSE06": 0.0}, "electron_barrier_shift_eV": {"r2SCAN": 0.05, "HSE06": 0.07}}, {"relaxed_in": "r2SCAN", "place": "the second atomic layer of NiSi", "sort": "in place of Ni", "height_over_the_boundary_A": 1.7, "neighbours": "6 Si at 2.35 to 2.46 Å and 3 Ni at 2.67 to 2.90 Å", "replaces_atom": 90, "counts_as_the_interface": true, "energy_eV": {"r2SCAN": 0.83}, "electron_barrier_shift_eV": {"r2SCAN": 0.06}}, {"relaxed_in": "r2SCAN", "place": "the third atomic layer of NiSi", "sort": "in place of Ni", "height_over_the_boundary_A": 3.2, "neighbours": "6 Si at 2.32 to 2.50 Å and 4 Ni at 2.69 to 2.84 Å", "replaces_atom": 89, "counts_as_the_interface": true, "energy_eV": {"r2SCAN": 0.34}, "electron_barrier_shift_eV": {"r2SCAN": 0.0}}, {"relaxed_in": "r2SCAN", "place": "the third atomic layer of NiSi", "sort": "in place of Ni", "height_over_the_boundary_A": 3.3, "neighbours": "6 Si at 2.37 to 2.47 Å and 4 Ni at 2.64 to 2.82 Å", "replaces_atom": 88, "counts_as_the_interface": true, "energy_eV": {"r2SCAN": 0.68}, "electron_barrier_shift_eV": {"r2SCAN": -0.01}}, {"relaxed_in": "r2SCAN", "place": "the interior of NiSi", "sort": "in place of Ni", "height_over_the_boundary_A": 8.0, "neighbours": "6 Si at 2.35 to 2.50 Å and 4 Ni at 2.66 to 2.84 Å", "replaces_atom": 131, "counts_as_the_interface": false, "energy_eV": {"r2SCAN": 0.48}}, {"relaxed_in": "r2SCAN", "place": "the interior of NiSi", "sort": "in place of Ni", "height_over_the_boundary_A": 8.1, "neighbours": "6 Si at 2.34 to 2.48 Å and 4 Ni at 2.68 to 2.83 Å", "replaces_atom": 134, "counts_as_the_interface": false, "energy_eV": {"r2SCAN": 0.45, "HSE06": 0.45}}], "change_in_an_electrons_potential_energy": {"about": "In r²SCAN, with the dopant on that lowest site: the median over the other atoms in slices of 4 Å, against the deep atoms of Si.", "height_over_the_boundary_A": [-29, -26, -22, -18, -14, -10, -6, -2, 2, 6, 10, 14, 16], "eV": [0.0, 0.0, 0.0, 0.0, 0.0, 0.0, 0.0, 0.01, -0.01, -0.04, -0.05, -0.05, -0.05]}, "structures": {"about": "Cartesian positions in Å, both relaxed in r²SCAN. The doped one has the lowest site at the interface, and began from PET-MAD's relaxed structure. Atoms count from 1.", "cell": [[7.6993, 0.0, 0.0], [0.0, 7.6993, 0.0], [0.0, 0.0, 59.3897]], "boundary_z": 36.74, "held_atoms": [1, 2, 9, 10, 17, 18, 25, 26, 33, 34, 35, 36, 37, 38, 39, 40, 147, 148, 149, 150, 151, 152, 153, 154, 171, 172, 173, 174, 175, 176, 177, 178], "clean": ["Si 3.556 3.858 7.799", "Si 3.904 5.784 9.083", "Si 5.825 1.932 10.444", "Si 5.786 3.856 11.804", "Si 0.011 0.006 13.166", "Si 0.012 1.930 14.528", "Si 1.937 5.778 15.891", "Si 1.935 0.003 17.253", "Si 3.557 0.009 7.796", "Si 3.905 1.933 9.083", "Si 5.825 5.782 10.444", "Si 5.786 0.007 11.805", "Si 0.011 3.855 13.166", "Si 0.012 5.779 14.528", "Si 1.937 1.929 15.890", "Si 1.935 3.853 17.253", "Si 7.407 3.858 7.796", "Si 0.055 5.782 9.083", "Si 1.975 1.932 10.444", "Si 1.937 3.856 11.805", "Si 3.861 0.006 13.166", "Si 3.862 1.930 14.528", "Si 5.786 5.778 15.890", "Si 5.784 0.003 17.253", "Si 7.406 0.008 7.799", "Si 0.055 1.934 9.083", "Si 1.975 5.782 10.444", "Si 1.936 0.007 11.805", "Si 3.861 3.855 13.166", "Si 3.862 5.780 14.528", "Si 5.786 1.929 15.891", "Si 5.784 3.853 17.253", "H 2.082 3.857 7.602", "H 4.118 3.859 6.424", "H 2.084 0.009 7.591", "H 4.127 0.008 6.425", "H 0.279 3.859 6.425", "H 5.935 3.858 7.588", "H 5.932 0.008 7.600", "H 0.270 0.008 6.425", "Si 3.859 3.852 18.615", "Si 3.857 5.776 19.977", "Si 5.782 1.925 21.340", "Si 5.781 3.850 22.701", "Si 0.006 -0.002 24.063", "Si 0.001 1.922 25.426", "Si 1.928 5.769 26.794", "Si 1.928 0.003 28.147", "Si 3.855 3.844 29.509", "Si 3.859 0.002 18.615", "Si 3.858 1.926 19.977", "Si 5.782 5.775 21.338", "Si 5.780 -0.001 22.702", "Si 0.005 3.848 24.064", "Si 0.007 5.772 25.425", "Si 1.929 1.922 26.781", "Si 1.926 3.838 28.152", "Si 3.848 -0.007 29.513", "Si 0.009 3.852 18.615", "Si 0.008 5.776 19.977", "Si 1.932 1.925 21.338", "Si 1.931 3.848 22.702", "Si 3.855 -0.002 24.064", "Si 3.857 1.923 25.425", "Si 5.779 5.772 26.781", "Si 5.776 7.688 28.152", "Si -0.002 3.842 29.513", "Si 0.010 0.002 18.615", "Si 0.008 1.926 19.977", "Si 1.932 5.774 21.340", "Si 1.931 0.001 22.701", "Si 3.856 3.848 24.063", "Si 3.851 5.772 25.426", "Si 5.778 1.919 26.794", "Si 5.778 3.852 28.147", "Si 0.005 -0.005 29.509", "Si 3.829 5.765 30.875", "Si 5.771 1.904 32.279", "Si 5.777 3.892 33.576", "Si 0.016 0.007 34.948", "Si 7.343 1.905 36.366", "Si 3.870 1.921 30.871", "Si 5.776 5.771 32.189", "Si 5.762 7.633 33.616", "Si 7.671 3.826 34.983", "Si 0.278 5.784 36.328", "Ni 5.711 1.511 38.063", "Ni 5.641 5.404 40.013", "Ni 7.067 2.993 39.952", "Ni 7.149 6.713 38.418", "Si 4.907 7.123 38.496", "Si 7.265 0.743 39.878", "Si 0.269 5.192 39.936", "Si 5.413 3.681 38.493", "Ni 5.702 1.501 41.604", "Ni 5.645 5.414 43.167", "Ni 7.077 2.988 43.218", "Ni 7.123 6.811 41.546", "Si 4.842 7.041 41.595", "Si 7.313 0.703 43.198", "Si 0.212 5.178 43.202", "Si 5.453 3.766 41.587", "Si 5.757 5.413 37.058", "Si 7.679 1.916 30.875", "Si 1.922 5.754 32.279", "Si 1.927 0.042 33.577", "Si 3.866 3.857 34.947", "Si 3.494 5.755 36.365", "Si 0.021 5.770 30.871", "Si 1.927 1.921 32.189", "Si 1.912 3.784 33.616", "Si 3.821 7.676 34.983", "Si 4.127 1.934 36.328", "Ni 1.861 5.361 38.063", "Ni 1.791 1.555 40.013", "Ni 3.217 6.843 39.952", "Ni 3.299 2.863 38.418", "Si 1.058 3.274 38.496", "Si 3.416 4.592 39.878", "Si 4.119 1.342 39.936", "Si 1.563 7.531 38.493", "Ni 1.852 5.351 41.604", "Ni 1.795 1.564 43.167", "Ni 3.227 6.838 43.218", "Ni 3.274 2.961 41.546", "Si 0.992 3.191 41.595", "Si 3.464 4.552 43.198", "Si 4.061 1.329 43.202", "Si 1.604 7.615 41.587", "Si 1.907 1.563 37.058", "Ni 1.836 5.368 44.813", "Ni 1.794 1.559 46.457", "Ni 3.224 6.838 46.417", "Ni 3.272 2.939 44.824", "Si 1.011 3.174 44.820", "Si 3.465 4.565 46.432", "Si 4.068 1.321 46.430", "Si 1.603 7.654 44.816", "Ni 1.843 5.353 48.039", "Ni 1.795 1.554 49.633", "Ni 3.222 6.834 49.646", "Ni 3.274 2.944 48.051", "Si 0.991 3.185 48.040", "Si 3.461 4.565 49.681", "Si 4.069 1.315 49.676", "Si 1.602 7.620 48.042", "Ni 1.846 5.352 51.273", "Ni 1.801 1.547 52.890", "Ni 3.231 6.826 52.890", "Ni 3.276 2.932 51.273", "Si 1.002 3.167 51.273", "Si 3.466 4.553 52.890", "Si 4.075 1.312 52.890", "Si 1.611 7.626 51.273", "Ni 5.685 1.518 44.813", "Ni 5.644 5.409 46.457", "Ni 7.074 2.988 46.417", "Ni 7.122 6.789 44.824", "Si 4.860 7.024 44.820", "Si 7.315 0.715 46.432", "Si 0.219 5.170 46.430", "Si 5.453 3.804 44.816", "Ni 5.693 1.503 48.039", "Ni 5.645 5.404 49.633", "Ni 7.072 2.984 49.646", "Ni 7.124 6.794 48.051", "Si 4.840 7.035 48.040", "Si 7.311 0.716 49.681", "Si 0.220 5.164 49.676", "Si 5.452 3.770 48.042", "Ni 5.695 1.502 51.273", "Ni 5.651 5.397 52.890", "Ni 7.080 2.977 52.890", "Ni 7.125 6.782 51.273", "Si 4.851 7.017 51.273", "Si 7.315 0.703 52.890", "Si 0.225 5.162 52.890", "Si 5.460 3.776 51.273"], "doped": ["Si 3.556 3.858 7.719", "Si 3.904 5.784 9.003", "Si 5.825 1.929 10.364", "Si 5.785 3.853 11.724", "Si 0.010 0.000 13.086", "Si 0.011 1.923 14.448", "Si 1.935 5.769 15.811", "Si 1.933 -0.006 17.173", "Si 3.557 0.009 7.716", "Si 3.905 1.933 9.003", "Si 5.824 5.779 10.363", "Si 5.785 0.003 11.724", "Si 0.010 3.849 13.086", "Si 0.011 5.773 14.448", "Si 1.935 1.920 15.810", "Si 1.933 3.843 17.173", "Si 7.407 3.858 7.716", "Si 0.055 5.782 9.003", "Si 1.975 1.929 10.363", "Si 1.936 3.853 11.725", "Si 3.860 0.000 13.086", "Si 3.861 1.923 14.448", "Si 5.785 5.769 15.810", "Si 5.783 -0.006 17.173", "Si 7.406 0.008 7.719", "Si 0.055 1.934 9.003", "Si 1.975 5.778 10.364", "Si 1.935 0.003 11.724", "Si 3.860 3.849 13.086", "Si 3.860 5.773 14.448", "Si 5.785 1.920 15.811", "Si 5.783 3.843 17.173", "H 2.082 3.857 7.522", "H 4.118 3.859 6.344", "H 2.084 0.009 7.511", "H 4.127 0.008 6.345", "H 0.279 3.859 6.345", "H 5.935 3.858 7.508", "H 5.932 0.008 7.520", "H 0.270 0.008 6.345", "Si 3.857 3.840 18.535", "Si 3.855 5.763 19.898", "Si 5.779 1.910 21.262", "Si 5.778 3.835 22.624", "Si 0.003 -0.020 23.984", "Si -0.002 1.903 25.348", "Si 1.925 5.751 26.718", "Si 1.923 -0.017 28.075", "Si 3.851 3.820 29.430", "Si 3.857 -0.010 18.536", "Si 3.856 1.914 19.898", "Si 5.780 5.760 21.259", "Si 5.777 -0.017 22.623", "Si 0.002 3.830 23.987", "Si 0.003 5.755 25.349", "Si 1.925 1.900 26.704", "Si 1.922 3.816 28.074", "Si 3.844 -0.028 29.443", "Si 0.007 3.839 18.535", "Si 0.006 5.763 19.897", "Si 1.930 1.911 21.259", "Si 1.928 3.833 22.624", "Si 3.851 -0.020 23.984", "Si 3.852 1.903 25.346", "Si 5.774 5.753 26.704", "Si 5.770 7.668 28.077", "Si -0.009 3.817 29.429", "Si 0.007 -0.010 18.536", "Si 0.005 1.914 19.898", "Si 1.930 5.759 21.261", "Si 1.928 -0.015 22.621", "Si 3.852 3.831 23.986", "Si 3.847 5.755 25.348", "Si 5.773 1.897 26.713", "Si 5.771 3.829 28.064", "Si -0.002 -0.027 29.437", "Si 3.826 5.738 30.798", "Si 5.769 1.887 32.212", "Si 5.773 3.869 33.525", "Si 0.019 -0.023 34.865", "Si 7.378 1.862 36.292", "Si 3.867 1.902 30.801", "Si 5.772 5.740 32.118", "Si 5.761 7.607 33.537", "Si 7.673 3.804 34.934", "Si 0.291 5.778 36.276", "Ir 5.687 1.490 38.015", "Ni 5.634 5.427 40.016", "Ni 7.077 3.015 39.951", "Ni 7.126 6.723 38.376", "Si 4.814 7.057 38.424", "Si 7.281 0.745 39.868", "Si 0.259 5.222 39.915", "Si 5.411 3.753 38.458", "Ni 5.706 1.511 41.634", "Ni 5.643 5.424 43.162", "Ni 7.084 2.994 43.216", "Ni 7.122 6.821 41.539", "Si 4.839 7.053 41.586", "Si 7.320 0.700 43.199", "Si 0.208 5.186 43.195", "Si 5.457 3.777 41.580", "Si 5.762 5.423 36.968", "Si 7.672 1.897 30.800", "Si 1.912 5.719 32.190", "Si 1.912 0.003 33.477", "Si 3.854 3.818 34.891", "Si 3.494 5.740 36.282", "Si 0.010 5.739 30.789", "Si 1.919 1.903 32.116", "Si 1.905 3.766 33.550", "Si 3.801 7.641 34.872", "Si 4.075 1.869 36.234", "Ni 1.874 5.386 38.015", "Ni 1.803 1.548 40.005", "Ni 3.199 6.836 39.952", "Ni 3.298 2.896 38.425", "Si 1.093 3.302 38.524", "Si 3.416 4.598 39.884", "Si 4.116 1.327 39.963", "Si 1.552 7.540 38.479", "Ni 1.846 5.354 41.596", "Ni 1.792 1.570 43.169", "Ni 3.228 6.840 43.217", "Ni 3.272 2.966 41.537", "Si 0.993 3.193 41.585", "Si 3.463 4.554 43.190", "Si 4.049 1.334 43.201", "Si 1.600 7.620 41.587", "Si 1.896 1.594 37.063", "Ni 1.836 5.372 44.805", "Ni 1.796 1.561 46.458", "Ni 3.223 6.840 46.420", "Ni 3.270 2.945 44.825", "Si 1.011 3.181 44.821", "Si 3.462 4.570 46.431", "Si 4.073 1.324 46.421", "Si 1.604 7.656 44.818", "Ni 1.842 5.355 48.044", "Ni 1.795 1.555 49.631", "Ni 3.224 6.836 49.644", "Ni 3.276 2.945 48.047", "Si 0.990 3.187 48.038", "Si 3.462 4.564 49.679", "Si 4.069 1.317 49.676", "Si 1.602 7.622 48.042", "Ni 1.846 5.352 51.273", "Ni 1.801 1.547 52.890", "Ni 3.231 6.826 52.890", "Ni 3.276 2.932 51.273", "Si 1.002 3.167 51.273", "Si 3.466 4.553 52.890", "Si 4.075 1.312 52.890", "Si 1.611 7.626 51.273", "Ni 5.684 1.522 44.791", "Ni 5.645 5.408 46.458", "Ni 7.071 2.992 46.411", "Ni 7.121 6.790 44.827", "Si 4.859 7.024 44.823", "Si 7.311 0.722 46.426", "Si 0.223 5.172 46.428", "Si 5.452 3.811 44.809", "Ni 5.693 1.505 48.039", "Ni 5.645 5.405 49.631", "Ni 7.073 2.984 49.647", "Ni 7.124 6.797 48.046", "Si 4.842 7.037 48.039", "Si 7.310 0.715 49.680", "Si 0.218 5.166 49.678", "Si 5.453 3.771 48.043", "Ni 5.695 1.502 51.273", "Ni 5.651 5.397 52.890", "Ni 7.080 2.977 52.890", "Ni 7.125 6.782 51.273", "Si 4.851 7.017 51.273", "Si 7.315 0.703 52.890", "Si 0.225 5.162 52.890", "Si 5.460 3.776 51.273"]}, "run_times": ["r²SCAN relaxation in our DFT code, 14 runs (178 to 356 atoms): 211 to 434 s each on 16 vCPUs (AMD EPYC, Intel Xeon).", "search of the dopant's sites with the learned potential PET-MAD (178 atoms): 648 s on 16 vCPUs (AMD EPYC).", "r²SCAN single point in our DFT code, 17 runs (2 to 178 atoms): 3 to 1,587 s each on 16 vCPUs (AMD EPYC).", "HSE06 single point in our DFT code, 3 runs (178 atoms): 414 to 808 s each on 60 vCPUs (AMD EPYC, Intel Xeon).", "HSE06 single point in our DFT code, 3 runs (178 atoms): 417 to 449 s each on 32 vCPUs (AMD EPYC).", "r²SCAN relaxation in our DFT code, 2 runs (356 atoms): 315 to 408 s each on 32 vCPUs (AMD EPYC).", "r²SCAN single point in our DFT code, 3 runs (356 atoms): 265 to 415 s each on 32 vCPUs (AMD EPYC).", "r²SCAN band edges of a bulk crystal in our DFT code, 2 runs (2 atoms): 5 s each on 16 vCPUs (AMD EPYC).", "HSE06 band edges of a bulk crystal in our DFT code (2 atoms): 7 s on 16 vCPUs (AMD EPYC)."]}